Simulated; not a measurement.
{"formula": "Zr4PdZn", "space_group": "P4/mmm", "property": "orbital make-up of the electronic states", "method": {"name": "r²SCAN, with Löwdin's projections of the states", "program": "our DFT code", "known_error": "In our tests on 61 crystals, our DFT code and VASP agreed within 0.05 eV on a centre and 1 point on a share nine times in ten, but another choice of orbitals often changes a share by 10 to 60% of itself, and typically moves a centre by 0.1 eV, or by 0.3 for an early metal's d and 0.7 for a metal's p."}, "notes": ["Our DFT code projects the states on free atoms' orbitals, made orthogonal by Löwdin's method, and our own script averages over energy, so counts and shares are approximate.", "A shell's centre is the mean energy of the middle 80% of its filled states, over all its element's atoms, and its marks are the means around their 10% and 90% points. Its count includes its share of the bonds, so a formally empty shell has one too.", "In our tests against measurement (in arXiv:1505.05245 and arXiv:2007.11150), r²SCAN put the d states of Zn and Cd 1.6 to 3.2 eV too high.", "Energies are from the Fermi level, and states are counted down to −12 eV, or −17 for Zr 4d and Zn 3d. A shell may have gaps between its marks, so its centre is a mean and needn't be a level. Weight in a distant band can pull a mark far out, and the centre too.", "Densities of states are of both spins, and are converged to about 5%, except beside narrow peaks and in dips. Those at the Fermi level are averaged over about 0.1 eV, so beside a steep edge they take in its tail.", "The rest of the states lies in shells that aren't named, such as most elements' outer s, or in no orbital, as between the atoms. Most metals' empty p shells aren't projected on, so their neighbours' counts and shares take in part of that weight."], "structure": {"cell": {"a": 3.312, "c": 11.019}, "sites": [["Zr", "2g", 0, 0, 0.3439], ["Zr", "2h", 0.5, 0.5, 0.1565], ["Pd", "1a", 0, 0, 0], ["Zn", "1d", 0.5, 0.5, 0.5]], "relaxed_in": "r²SCAN", "starting_structure": "a guess, made by putting other elements into another crystal's structure, and relaxing or resizing it with learned potentials"}, "values": {"filled_shells": {"Zr 4d": {"electrons_per_atom": 3.1, "centre_eV": -1.65, "lower_mark_eV": -4.1, "upper_mark_eV": -0.5}, "Pd 4d": {"electrons_per_atom": 9.2, "centre_eV": -3.83, "lower_mark_eV": -4.5, "upper_mark_eV": -2.3}, "Zn 3d": {"electrons_per_atom": 9.9, "centre_eV": -7.35, "lower_mark_eV": -7.5, "upper_mark_eV": -7.2}}, "states_at_the_fermi_level_per_eV_per_atom": 0.66, "mean_states_per_eV_per_atom_in_ranges_from_the_fermi_level": {"−1.5 to 0 eV": 1.0, "−0.3 to 0 eV": 0.54, "0 to 0.3 eV": 0.77, "0 to 1.5 eV": 1.04}, "shares_at_the_fermi_level_percent": {"Zr 4d": 70, "Pd 4d": 5, "the rest": 25}, "states_at_the_fermi_level_per_eV_per_atom_of_its_element": {"Zr 4d": 0.7, "Pd 4d": 0.2, "Zn 3d": 0.012}}, "ground_state": {"method": "r²SCAN", "program": "our DFT code", "energy_above_hull_meV_per_atom": 0, "magnetic_order": "none"}, "notes_on_the_results": {"notes": ["Within 1.5 eV of the Fermi level the density of states, per eV and atom and averaged over about 0.1 eV, is highest (1.95) at the upper end of that range. Within 1.5 eV of the Fermi level it is lowest (0.49) at +0.55 eV."]}, "run_times": {"this_property": ["Our DFT code, r²SCAN single point with density of states (6 atoms, 484 k-points, 2,400-point k-mesh for the density of states): 33 s on 4 vCPUs (AMD EPYC)."]}}